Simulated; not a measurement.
{"series": "O adatoms on faces of Pd", "what_changes": "the face", "about": "These values are gathered from the members' own records, and the series may have further members that aren't given here. A pair of members is compared in the methods that have both. The methods disagree on it if two put it in opposite orders, each by more than any stated margin, and it's otherwise too close to tell if one is within that margin. Signs are counted likewise. A percentage is null where the mean size is within the margin. Agreement between methods doesn't show that they're right.", "quantities": [{"quantity": "barrier for hopping, in the easiest direction, in eV", "methods_and_checks": ["Plane-wave PAW in the DFT code. Sites and paths were searched on a learned potential that was corrected to each member's first method, and were converged in every semilocal one, while any hybrid's values are single points. A barrier for hopping is the highest saddle on the lowest route that was found from the adatom's lowest site to a copy of it, less that site's energy. On flat faces, mostly of metals, r²SCAN+rVV10's barriers have a median error of 26% against 87 measurements, which misses our mark of 20%."], "members": [{"member": "Pd(100)", "note": "Its own record lists a doubt.", "PBEsol": 0.272, "r²SCAN+rVV10": 0.299, "RPBE": 0.126}, {"member": "Pd(111)", "note": "Its own record lists a doubt.", "PBEsol": 0.609, "r²SCAN+rVV10": 0.543, "RPBE": 0.486}], "agreement": {"margin": 0.02, "all methods": {"on_each_member's_sign": {"agree": 2, "disagree": 0}, "on_each_pair's_order": {"agree": 1, "disagree": 0}}, "r²SCAN+rVV10 against PBEsol": {"on_each_member's_sign": {"agree": 2, "disagree": 0}, "on_each_pair's_order": {"agree": 1, "disagree": 0}, "mean_difference": -0.0195, "mean_absolute_difference_as_percent_of_the_mean_size": 10.6, "mean_absolute_difference_in_changes_between_members_as_percent_of_their_mean_size": 27.6}, "RPBE against PBEsol": {"on_each_member's_sign": {"agree": 2, "disagree": 0}, "on_each_pair's_order": {"agree": 1, "disagree": 0}, "mean_difference": -0.135, "mean_absolute_difference_as_percent_of_the_mean_size": 30.5, "mean_absolute_difference_in_changes_between_members_as_percent_of_their_mean_size": 6.8}}}, {"quantity": "adsorption energy, in eV", "methods_and_checks": ["Plane-wave PAW in the DFT code. Sites and paths were searched on a learned potential that was corrected to each member's first method, and were converged in every semilocal one, while any hybrid's values are single points. An adsorption energy is from the clean slab and the free atom, and is negative where the atom binds. Against 26 measured adsorption energies of metal atoms, nearly all on metals, r²SCAN+rVV10's median error is 26% (0.53 eV; always guessing the measured median gives 15%), and it binds too strongly in 21. That misses our mark of 10%."], "members": [{"member": "Pd(100)", "note": "Its own record lists a doubt.", "PBEsol": -4.823, "r²SCAN+rVV10": -4.193, "RPBE": -3.741}, {"member": "Pd(111)", "note": "Its own record lists a doubt.", "PBEsol": -5.032, "r²SCAN+rVV10": -4.28, "RPBE": -3.968}], "agreement": {"margin": 0.02, "all methods": {"on_each_member's_sign": {"agree": 2, "disagree": 0}, "on_each_pair's_order": {"agree": 1, "disagree": 0}}, "r²SCAN+rVV10 against PBEsol": {"on_each_member's_sign": {"agree": 2, "disagree": 0}, "on_each_pair's_order": {"agree": 1, "disagree": 0}, "mean_difference": 0.691, "mean_absolute_difference_as_percent_of_the_mean_size": 14.0, "mean_absolute_difference_in_changes_between_members_as_percent_of_their_mean_size": 58.4}, "RPBE against PBEsol": {"on_each_member's_sign": {"agree": 2, "disagree": 0}, "on_each_pair's_order": {"agree": 1, "disagree": 0}, "mean_difference": 1.07, "mean_absolute_difference_as_percent_of_the_mean_size": 21.8, "mean_absolute_difference_in_changes_between_members_as_percent_of_their_mean_size": 8.6}}}]}